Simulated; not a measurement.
{"step": "Rh(CH2CHCH2)3* → Rh(CH2CHCH2)2(CH2CHCH)* + H*", "covered_by": "NH*, 6 in the cell, or 3.8 a nm²", "face": "Rh(111)", "about": "Part of a network of reactions for the thermal atomic layer deposition of Rh on itself. The slab was cut from the crystal at rev-vdW-DF2's lattice (a = 3.811 Å), and is 6.6 Å thick, with its lowest 50% of atoms held. In rev-vdW-DF2's tests of this slab with Cl, CO and an adatom, a finer k-mesh than the energies' moved an energy of adsorption by up to 0.01 eV (0.6%), a wider cell (where the site was the same) by 0.04 eV (2.1%), and more held layers by 0.06 eV (3.0%), where the percentages are of those energies' mean size. The clean slab has no moment in rev-vdW-DF2, but r²SCAN+rVV10 has a magnetic state that is 3 meV an atom lower, which isn't used.", "method": "Plane-wave PAW DFT in our DFT code. rev-vdW-DF2 made the structures and vibrations, from starts that learned potentials proposed, and r²SCAN+rVV10, optB88-vdW and RPBE are single points on those structures. optB88-vdW is close kin to rev-vdW-DF2, so their agreement shows little. RPBE has no dispersion, so it binds large fragments too weakly, to the slab and to each other. A star marks what is adsorbed. Energies are electronic, with no zero-point energy unless they say so. PET-MAD ran with D3 dispersion. The slab is Rh100, with its lowest 50 atoms held, in a cell of 1.57 nm² by 27.5 Å, with a dipole correction. Its k-mesh is 2×2 shifted for structures and 3×3 for energies, which are extrapolated from a Gaussian smearing of 0.2 eV. Each energy had a search for lower electronic states. rev-vdW-DF2's also tested for a magnet, and the other methods have spin only where it found one. In a bond or a structure the slab's atoms are marked (s) and the layer's (l), and z is from the slab's highest atom under the layer alone. Atoms count as bonded within 1.22 times the sum of their covalent radii plus 0.1 Å, and hollows of different stacking aren't told apart. Wavenumbers are with the slab held still, so by the reduced mass the stretch of a bond to one of its atoms is too low, by up to about half where that atom is much the lighter. The layer is held still too, so the stretch of a heavy atom's bond to one of its light atoms can be several times too low. The layer's copies are spectators, and whatever the equation names is added to them. Every structure has that same count, which stay whole on the slab but are arranged anew, and its energy is taken against the layer alone, as its own search arranged it, which needn't be the lowest way. What is added can squeeze the spectators into the rest of a small cell, which can cost more than on a wide face at this coverage. Only a metal atom that is added, bare or in a complex, may bond to spectators, and not if one of its ligands is their like. Any other bond to one counts as another species, and so as another step. Whether such a layer would form, or last at a process's temperature, isn't tested here. Each reactant and product is at its lowest found, in a cell of its own with the whole layer. But Rh(CH2CHCH2)3* was sought by landing the free molecule, so a lower form may lie behind a barrier. A path may pass through such a form, and the values still count from the given one.", "the_layer_alone_in_rev-vdW-DF2": {"copies_by_their_bonds": {"N to 3 Rh": 6}}, "search": "The learned potential PET-MAD began 18 scans and 40 guesses with the bonds half made, tried tops in 64 further arrangements of the spectators, and refined the lowest. A further search put DFT's top on the clean face among the spectators. Another search began from a low pose of Rh(CH2CHCH2)3* that DFT had relaxed. DFT tried only the lowest few paths, and a lower one may exist. Moves between sites, of the spectators too, are taken to be faster than the step.", "known_errors": ["Against 15 barriers of small molecules on Ru, Rh, Ir and NiAl, derived from measurements (three are those of functionals that match molecular beams, one of them RPBE), the mean absolute error was 0.41 eV (46% of the mean size) in rev-vdW-DF2, 0.50 (55%) in r²SCAN+rVV10, 0.35 (39%) in optB88-vdW and 0.16 (18%) in RPBE. On average rev-vdW-DF2 put the 7 from the gas 0.56 eV (77%) too low, the 5 splittings on the surface 0.29 eV (31%) too low and the 3 recombinations 0.28 eV (22%) too high. In rev-vdW-DF2, 29 differences between them of over 0.2 eV (0.87 on average) were 58% off, and 86% had the right sign. So rev-vdW-DF2 missed our pass mark (0.2 eV and 25%, with differences under 50% off and 85% right in sign). RPBE met it. Trends between faces are barely tested. No measured case had a halogen, a precursor or a large ligand, or was on Mo or a silicide.", "In all 26 whole reactions that were checked against tabulated enthalpies (of metal halides, carbonyls and RuO₄), all four methods put the way from the gaseous precursor to the film too far uphill, by a mean 1.6 to 1.9 eV a molecule (47% to 57% of the mean size). Their spread doesn't show this error, and how it's shared among the steps is unknown.", "That check is of clean faces. Among spectators only two values were checked, water's binding among O on Ru and CO's barrier to burning among O on Rh (with 0.44 of a layer, against the measured 0.5), and the mean absolute error was 0.18 eV (20% of the mean size) in rev-vdW-DF2, 0.33 (37%) in r²SCAN+rVV10, 0.18 (21%) in optB88-vdW and 0.27 (30%) in RPBE. These are too few for a pass.", "A lower arrangement may exist. A fragment that is no step's reactant has seldom had such a start.", "Of 161 random states and tops on covered faces, a search twice as long from another seed found one lower by over 0.1 eV for 29 (18%), by 1.12 eV at most, and only a higher one for 25. It found one for 1 of the 2 that had none.", "In 14 random cases with no spin in the narrower cells, VASP's r²SCAN+rVV10 gave the saddles' heights over their two ends within 0.008 eV of this program's on average (1.0% of their mean size), and 0.04 eV at worst."], "outcome": "The top is a saddle that was converged on DFT's forces, with a negative curvature along its mode. DFT relaxations from its two sides gave the structures before and after it. Those could stop at 0.05 eV/Å, so either may be a shelf and no true minimum.", "top_above_the_reactants_eV": {"covered": {"rev-vdW-DF2": 0.17, "r²SCAN+rVV10": 0.16, "optB88-vdW": 0.2, "RPBE": 0.2, "range": "0.04 eV, 22% of their mean size (0.04 eV without RPBE)"}, "clean": {"rev-vdW-DF2": 0.2, "r²SCAN+rVV10": 0.2, "optB88-vdW": 0.23, "RPBE": 0.22}}, "top_above_the_free_molecule_eV": {"covered": {"rev-vdW-DF2": -1.97, "r²SCAN+rVV10": -2.51, "optB88-vdW": -1.93, "RPBE": 0.83, "range": "3.34 eV, 185% of their mean size (0.58 eV without RPBE)", "signs": "differ, but only by RPBE's"}, "clean": {"rev-vdW-DF2": -2.67, "r²SCAN+rVV10": -3.19, "optB88-vdW": -2.61, "RPBE": 0.0}}, "rise_of_the_top_from_the_clean_face_eV": {"rev-vdW-DF2": 0.69, "r²SCAN+rVV10": 0.68, "optB88-vdW": 0.68, "RPBE": 0.83, "range": "0.15 eV, 21% of their mean size (0.01 eV without RPBE)", "signs": "agree"}, "rates": {"about": "By transition-state theory, at kT/h over the highest in free energy of the top and the two sides, with no tunnelling, diffusion or count of equivalent paths. Where two fragments meet, a constant is per site, and is to be multiplied by both coverages. The adsorbate's atoms vibrate harmonically on a rigid slab, with imaginary modes and those under 50 cm⁻¹ raised to that, which understates the entropy of what is loosely bound. They leave out the layer's own vibrations and the entropy of its arrangements. The products apart have no energy here, so no rise to them is counted.", "°C": [200, 300, 400], "forward": {"rev-vdW-DF2_zero_point_change_to_the_top_eV": -0.1, "rev-vdW-DF2_prefactor_over_the_top_at_300_°C_per_s": "8.8e+12", "log10_rate_constant_per_s": {"rev-vdW-DF2": [12.2, 12.4, 12.5], "r²SCAN+rVV10": [12.2, 12.4, 12.6], "optB88-vdW": [11.8, 12.0, 12.2], "RPBE": [11.8, 12.1, 12.3], "range": [0.4, 0.4, 0.4], "range_without_RPBE": [0.4, 0.4, 0.4]}}, "from_the_gas": {"about": "Of an ideal gas that is trapped at every collision, and then either leaves or takes this step, on 15 sites a nm². It assumes a free way to where the path begins, which may be a ready hole in the layer, so the real chance may be orders of magnitude lower.", "collisions_per_site_and_s_at_10_Pa": [5400.0, 4900.0, 4500.0], "log10_chance_per_collision_if_the_way_in_is_free": {"rev-vdW-DF2": [0.0, 0.0, 0.0], "r²SCAN+rVV10": [0.0, 0.0, 0.0], "optB88-vdW": [0.0, 0.0, 0.0], "RPBE": [-13.6, -12.3, -11.3], "range": [13.6, 12.3, 11.3], "range_without_RPBE": [0.0, 0.0, 0.0]}}}, "in_rev-vdW-DF2": {"apart": {"Rh(CH2CHCH2)3*": "Rh to 3 Rh; C to 1 Rh (×3); C to 2 Rh; H to 1 Rh"}, "along_the_path": {"before": {"eV_against_the_top_on_the_structures_mesh": -0.17, "parting_C23–H24_Å": 1.18, "bonded": "Rh to 3 Rh; C to 1 Rh (×3); C to 2 Rh; H to 1 Rh"}, "top": {"eV_against_the_top_on_the_structures_mesh": 0.0, "parting_C23–H24_Å": 1.55, "bonded": "Rh to 3 Rh; C to 1 Rh (×3); C to 2 Rh; H to 1 Rh"}, "after": {"eV_against_the_top_on_the_structures_mesh": -0.58, "parting_C23–H24_Å": 2.99, "bonded": "Rh to 3 Rh; C to 1 Rh (×3); C to 2 Rh; H to 3 Rh"}}, "at_the_top": {"bonds_to_the_slab_Å": {"Rh1–Rh(s)": [2.61, 2.62, 2.68], "C7–Rh(s)": [2.11], "C10–Rh(s)": [2.13], "C18–Rh(s)": [2.1], "C23–Rh(s)": [2.12, 2.17], "H24–Rh(s)": [1.61]}, "own_bonds_Å": {"Rh1–C2": 2.18, "Rh1–C5": 2.27, "C2–C5": 1.41, "C5–C7": 1.47, "Rh1–C13": 2.21, "C10–C13": 1.48, "Rh1–C15": 2.14, "C13–C15": 1.42, "Rh1–C21": 2.2, "C18–C21": 1.49, "C21–C23": 1.46}, "bader_charge_e": -0.4, "bader_charges_e": {"Rh1": 0.36, "C2": -0.09, "C5": -0.06, "C7": -0.1, "C10": -0.11, "C13": -0.06, "C15": -0.1, "C18": -0.11, "C21": -0.05, "C23": -0.21}, "work_function_eV": {"the_layer_alone": 4.21, "with_it": 3.81}, "wavenumbers_cm-1": "698i 66 90 92 130 154 171 174 195 210 233 243 277 299 329 369 394 409 411 416 429 478 501 518 522 582 617 627 642 739 763 814 868 873 879 912 913 929 939 970 977 983 988 1012 1018 1044 1102 1160 1166 1189 1201 1205 1284 1341 1348 1376 1379 1395 1450 1466 1884 2856 2864 2901 2921 2958 2967 2972 2985 2998 3001 3007 3025 3081 3085", "to_the_nearest_spectators_Å": ["H6–H(l) 2.38", "H24–N(l) 3.12", "H12–N(l) 3.14"], "structure_Å": "Rh1 0.00 0.00 2.04; C2 -1.09 0.69 3.79; H3 -1.86 -0.02 4.11; H4 -0.37 0.95 4.57; C5 -1.40 1.62 2.78; H6 -0.78 2.52 2.70; C7 -2.72 1.70 2.14; H8 -3.17 2.69 2.31; H9 -3.41 0.91 2.48; C10 2.94 1.27 2.12; H11 3.36 2.25 2.43; H12 3.72 0.50 2.16; C13 1.79 0.90 2.97; H14 1.36 1.72 3.56; C15 1.57 -0.43 3.42; H16 2.22 -1.22 3.03; H17 1.16 -0.63 4.41; C18 0.01 -3.12 2.04; H19 1.02 -3.13 2.47; H20 -0.48 -4.09 2.28; C21 -0.83 -1.98 2.50; H22 -0.95 -1.92 3.60; C23 -2.03 -1.72 1.71; H24 -2.77 -3.09 1.69; H25 -2.82 -1.18 2.25; Rh(s) -1.42 -0.70 -0.04; Rh(s) 1.33 -0.74 -0.09; Rh(s) -0.04 1.59 -0.12; Rh(s) -2.73 1.64 0.03; Rh(s) 2.66 1.62 0.04; Rh(s) 0.02 -3.09 -0.05; Rh(s) -2.72 -2.98 0.08; H(l) -0.04 4.72 2.19; N(l) -2.72 -6.16 1.20; N(l) 6.69 0.93 1.22"}}, "notes": ["In RPBE the reactant lies above the free molecule at this structure, so barriers and rates from that state mean little there."], "doubts": ["The barrier to getting through the layer from the gas has no estimate here, and may be what limits this step.", "Some of these results are doubtful; see the notes after them."], "notes_on_the_results": {"doubts": ["On PET-MAD 8 of 64 starts of Rh(CH2CHCH2)3* on the clean face broke up, so it may split as it lands. Its state is only the lowest that stayed whole."]}, "run_times": ["a search for a fragment's layers with the learned potential PET-MAD (162 atoms): 2,649 s on 16 vCPUs (AMD EPYC).", "anneals by molecular dynamics, and relaxations with a learned potential, and not DFT (112 atoms): 134 s on one shared H100.", "relaxations with a learned potential, and not DFT (112 atoms): 1 s on one shared H100.", "rev-vdW-DF2 relaxation of a slab in our DFT code, 4 runs (112 atoms): 78 to 91 s each on 16 vCPUs (AMD EPYC).", "rev-vdW-DF2 single point on a slab in our DFT code, with a search for lower electronic states, 4 runs (112 to 137 atoms): 47 to 1,839 s each on 16 vCPUs (AMD EPYC).", "a search for a fragment's poses with the learned potential PET-MAD (125 atoms): 641 s on 16 vCPUs (AMD EPYC).", "a search for a step's saddles with the learned potential PET-MAD, 4 runs (125 to 137 atoms): 405 to 2,847 s each on 16 vCPUs (AMD EPYC, Intel Xeon).", "a search for a fragment's poses among spectators with the learned potential PET-MAD (137 atoms): 410 s on 16 vCPUs (AMD EPYC).", "rev-vdW-DF2 search for a saddle and its ends in our DFT code, with the learned potential PET-MAD choosing the steps, 3 runs (137 atoms): 3,642 to 9,425 s each on 16 vCPUs (AMD EPYC 9755, Intel Xeon).", "r²SCAN+rVV10 single point on a slab in our DFT code, with a search for lower electronic states, 2 runs (112 to 137 atoms): 288 to 445 s each on 16 vCPUs (AMD EPYC).", "optB88-vdW single point on a slab in our DFT code, with a search for lower electronic states, 2 runs (112 to 137 atoms): 104 to 132 s each on 16 vCPUs (AMD EPYC).", "RPBE single point on a slab in our DFT code, with a search for lower electronic states, 2 runs (112 to 137 atoms): 91 to 114 s each on 16 vCPUs (AMD EPYC).", "rev-vdW-DF2 force constants of an adsorbate by finite differences in our DFT code, 5 runs (137 atoms): 1,191 to 3,053 s each on 16 vCPUs (AMD EPYC, AMD EPYC 9755, Intel Xeon)."]}